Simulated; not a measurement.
{"formula": "CsN3O4", "space_group": "Pca2_1", "property": "electric field gradients and quadrupole couplings", "method": {"name": "r²SCAN", "program": "dft", "known_error": "In our tests on 74 crystals, 83 quadrupole couplings of various elements lay typically 10% from the measured ones, and within 25% four times in five, though small ones can be far off."}, "notes": ["The gradients are for atoms at rest. Vzz is the tensor's principal value of largest size. A coupling is the size of eQVzz/h, for the isotope's tabulated quadrupole moment Q (Stone, IAEA, INDC(NDS)-0833, 2021). A site's number counts its element's sites in the structure's order.", "The remaining notes are on the crystal's structure and ground state.", "The gap in r²SCAN is typically 20 to 30% too narrow, by our tests."], "caution": "Some of these results are doubtful; see the notes after them.", "values": {"sites": {"Cs1": {"Vzz_1e21_V_per_m2": 3.78, "asymmetry": 0.49, "isotope": "133Cs", "quadrupole_coupling_size_MHz": 0.314, "highest_NQR_line_MHz": 0.066}, "Cs2": {"Vzz_1e21_V_per_m2": 4.13, "asymmetry": 0.54, "isotope": "133Cs", "quadrupole_coupling_size_MHz": 0.343, "highest_NQR_line_MHz": 0.071}, "N1": {"Vzz_1e21_V_per_m2": 11.3, "asymmetry": 0.43, "Vzz_axis": "at 33° to its shortest bond (to N)", "isotope": "14N", "quadrupole_coupling_size_MHz": 5.59, "highest_NQR_line_MHz": 4.79}, "N2": {"Vzz_1e21_V_per_m2": -1.05, "asymmetry": 0.28, "Vzz_axis": "at 80° to its shortest bond (to O)", "isotope": "14N", "quadrupole_coupling_size_MHz": 0.517, "highest_NQR_line_MHz": 0.424}, "N3": {"Vzz_1e21_V_per_m2": -1.11, "asymmetry": 0.27, "Vzz_axis": "at 59° to its shortest bond (to O)", "isotope": "14N", "quadrupole_coupling_size_MHz": 0.551, "highest_NQR_line_MHz": 0.451}, "N4": {"Vzz_1e21_V_per_m2": -0.94, "asymmetry": 0.44, "Vzz_axis": "at 80° to its shortest bond (to O)", "isotope": "14N", "quadrupole_coupling_size_MHz": 0.467, "highest_NQR_line_MHz": 0.402}, "N5": {"Vzz_1e21_V_per_m2": -0.86, "asymmetry": 0.8, "Vzz_axis": "at 56° to its shortest bond (to O)", "isotope": "14N", "quadrupole_coupling_size_MHz": 0.425, "highest_NQR_line_MHz": 0.403}, "N6": {"Vzz_1e21_V_per_m2": 11.2, "asymmetry": 0.32, "Vzz_axis": "at 32° to its shortest bond (to N)", "isotope": "14N", "quadrupole_coupling_size_MHz": 5.53, "highest_NQR_line_MHz": 4.59}, "O1": {"Vzz_1e21_V_per_m2": 21.1, "asymmetry": 0.92, "isotope": "17O", "quadrupole_coupling_size_MHz": 13.0, "highest_NQR_line_MHz": 3.49}, "O2": {"Vzz_1e21_V_per_m2": -21.0, "asymmetry": 0.93, "isotope": "17O", "quadrupole_coupling_size_MHz": 13.0, "highest_NQR_line_MHz": 3.47}, "O3": {"Vzz_1e21_V_per_m2": 20.9, "asymmetry": 0.95, "isotope": "17O", "quadrupole_coupling_size_MHz": 13.0, "highest_NQR_line_MHz": 3.45}, "O4": {"Vzz_1e21_V_per_m2": 20.8, "asymmetry": 0.99, "isotope": "17O", "quadrupole_coupling_size_MHz": 12.9, "highest_NQR_line_MHz": 3.41}, "O5": {"Vzz_1e21_V_per_m2": -20.7, "asymmetry": 0.96, "isotope": "17O", "quadrupole_coupling_size_MHz": 12.8, "highest_NQR_line_MHz": 3.41}, "O6": {"Vzz_1e21_V_per_m2": -20.8, "asymmetry": 0.95, "isotope": "17O", "quadrupole_coupling_size_MHz": 12.9, "highest_NQR_line_MHz": 3.44}, "O7": {"Vzz_1e21_V_per_m2": -20.9, "asymmetry": 0.96, "isotope": "17O", "quadrupole_coupling_size_MHz": 12.9, "highest_NQR_line_MHz": 3.44}, "O8": {"Vzz_1e21_V_per_m2": -21.0, "asymmetry": 0.93, "isotope": "17O", "quadrupole_coupling_size_MHz": 13.0, "highest_NQR_line_MHz": 3.48}}}, "structure": {"cell": {"a": 14.88, "b": 7.783, "c": 9.088}, "sites": [["Cs", "4a", 0.0396, 0.0737, 0], ["Cs", "4a", 0.1555, 0.4274, 0.4021], ["N", "4a", 0.0616, 0.6581, 0.9045], ["N", "4a", 0.089, 0.5894, 0.774], ["N", "4a", 0.1089, 0.604, 0.0256], ["N", "4a", 0.1993, 0.0715, 0.6844], ["N", "4a", 0.199, 0.9392, 0.3413], ["N", "4a", 0.2138, 0.9566, 0.7959], ["O", "4a", 0.0327, 0.609, 0.6741], ["O", "4a", 0.1022, 0.7022, 0.1317], ["O", "4a", 0.1184, 0.1093, 0.671], ["O", "4a", 0.1377, 0.0394, 0.309], ["O", "4a", 0.1475, 0.4643, 0.0322], ["O", "4a", 0.1631, 0.525, 0.7527], ["O", "4a", 0.1883, 0.8188, 0.4278], ["O", "4a", 0.2428, 0.1269, 0.1005]], "relaxed_in": "r²SCAN", "starting_structure": "a measured one from the Crystallography Open Database"}, "ground_state": {"method": "r²SCAN", "program": "dft", "energy_above_hull_meV_per_atom": 248, "magnetic_order": "none"}, "notes_on_the_results": {"notes": ["By Löwdin's projections, N1's p orbital along the axis of Vzz holds 0.89 electrons, and the two across it 1.40 each on average; N3's p orbital along the axis of Vzz holds 1.12 electrons, and the two across it 1.04 each on average; N6's p orbital along the axis of Vzz holds 0.88 electrons, and the two across it 1.40 each on average. These counts move charge from anions to cations, so they compare only between sites with like neighbours, and to about 0.03 electron. In our tests such counts followed large changes of a gradient, but not always those of about 10%.", "Where the asymmetry is near 1, Vzz's sign and axis say little."]}, "run_times": {"this_property": ["r²SCAN single point with electric field gradients (64 atoms, 48 k-points): 57 s on 16 vCPUs (AMD EPYC).", "r²SCAN single point (64 atoms, 48 k-points): 73 s on 16 vCPUs (AMD EPYC).", "Together these used 35 vCPU-minutes."]}}